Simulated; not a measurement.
{"formula": "CsAcSnS3", "space_group": "P2_1/m", "property": "effective masses", "method": {"name": "r²SCAN+rVV10 without spin–orbit coupling or phonons, as the bare bands' conductivity masses, averaged over each edge's carriers at 300 K", "program": "The DFT code and BoltzTraP2 26.3.1", "known_error": "In our tests against HSE06 with spin–orbit coupling, r²SCAN's mean masses were 8% off for the electrons of 12 semiconductors and 13% off for the holes of nine, which were mostly too light."}, "notes": ["A carrier's mass is the harmonic mean over directions.", "The distance to the next band is the least at one k-point, among the states within 0.1 eV of the edge.", "Spin–orbit coupling on its heavy atoms can change the masses markedly.", "Values are capped at 50 mₑ. A heavier mass is only rough, and the interpolation's noise can make it far too light.", "Coordinates of k are in the reciprocal axes of the conventional cell.", "The remaining notes are on the crystal's structure and ground state.", "The gap in r²SCAN+rVV10 is typically 20 to 30% too narrow, by our tests."], "structure": {"cell": {"a": 8.878, "b": 4.257, "c": 11.741, "beta": 106.16}, "sites": [["Cs", "2e", 0.2435, 0.25, 0.2142], ["Ac", "2e", 0.8397, 0.25, 0.352], ["Sn", "2e", 0.3635, 0.25, 0.9349], ["S", "2e", 0.4077, 0.25, 0.7331], ["S", "2e", 0.8264, 0.25, 0.0923], ["S", "2e", 0.9215, 0.25, 0.6127]], "relaxed_in": "r²SCAN+rVV10", "starting_structure": "a calculated one from the Alexandria database"}, "values": {"electron_mass_mₑ": 0.56, "electron_masses_by_direction_mₑ": {"along b": 0.2, "at 9° from a": 5.9, "at 9° from the normal to the ab plane": 13}, "electron_density_of_states_mass_mₑ": 1.5, "effective_density_of_conduction_states_at_300_K_per_cm3": 4.6e+19, "conduction_bottom_at": "Γ", "distance_to_the_next_conduction_band_eV": 1.01, "hole_mass_mₑ": 1.1, "hole_masses_by_direction_mₑ": {"along b": 0.4, "at 17° from the normal to the ab plane": 13, "at 17° from a": "over 50"}, "hole_density_of_states_mass_mₑ": 4.9, "effective_density_of_valence_states_at_300_K_per_cm3": 2.7e+20, "valence_top_at": "near k = (0.01, 0.13, −0.03)", "distance_to_the_next_valence_band_eV": 0.72}, "ground_state": {"method": "r²SCAN+rVV10", "program": "dft", "energy_above_hull_meV_per_atom": 60, "magnetic_order": "none"}, "notes_on_the_results": {"notes": ["Holes, whose edge lies at a point near k = (0.01, 0.13, −0.03): 0.40 mₑ along b, 13.1 at 17° from the normal to the ab plane and 75 at 17° from a, with a harmonic mean of 1.15. Their density-of-states mass, with all bands and valleys, is 4.87 mₑ. At the edge's own wavevector, the next band lies 0.98 eV lower. Among the states within 0.1 eV of the edge, that vertical distance falls to about 0.72 eV."]}, "run_times": {"this_property": ["r²SCAN+rVV10 single point with band energies, 6 runs (12 atoms, 24 k-points): from 14 s (bands at 39 k-points) to 71 s (bands at 320 k-points) on 16 vCPUs, summing to 4.7 min.", "r²SCAN+rVV10 single point with band energies (12 atoms, 24 k-points, bands at 1 k-point): 56 s on 4 vCPUs (Intel Xeon).", "BoltzTraP2, band interpolation and Boltzmann transport (12 atoms, 2 bands, 686 irreducible k-points): 24 s on 4 vCPUs (Intel Xeon).", "Together these used 81 vCPU-minutes."]}}